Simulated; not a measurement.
{"formula": "C11H8Br3HgN3O", "space_group": "C2/m", "property": "electric field gradients and quadrupole couplings", "method": {"name": "r²SCAN+rVV10", "program": "dft", "known_error": "These runs use's own PAW data, which differ from the ground state's."}, "notes": ["The gradients are for atoms at rest. Vzz is the tensor's principal value of largest size. A coupling is the size of eQVzz/h, for the isotope's tabulated quadrupole moment Q (Stone, IAEA, INDC(NDS)-0833, 2021). A site's number counts its element's sites in the structure's order.", "Spin–orbit coupling is left out, which can move the gradients at and beside Hg. In our tests it moved some heavy elements' by next to nothing, and Bi's in Bi₂Se₃ by over half.", "We haven't compared a gradient at Hg with measurement, so the known error doesn't cover it.", "Our tests had no ²H, and no ¹⁴N in a molecule. Where water or a CH₃, NH₃ or NH₄ group turns, a measured coupling is an average, and can be far smaller.", "The remaining notes are on the crystal's structure and ground state.", "In a crystal of molecules, the gap in r²SCAN+rVV10 was typically 35 to 45% narrower than by G₀W₀ in our tests."], "caution": "Some of these results are doubtful; see the notes after them.", "structure": {"cell": {"a": 13.256, "b": 6.418, "c": 17.012, "beta": 103.19}, "sites": [["Hg", "4i", 0.1529, 0, 0.4579], ["C", "4i", 0.135, 0, 0.8563], ["C", "4i", 0.1457, 0, 0.9394], ["C", "4i", 0.1985, 0, 0.1228], ["C", "4i", 0.197, 0, 0.2698], ["C", "4i", 0.2205, 0, 0.8216], ["C", "4i", 0.2454, 0, 0.9895], ["C", "4i", 0.2537, 0, 0.2104], ["C", "4i", 0.3185, 0, 0.8728], ["C", "4i", 0.3323, 0, 0.9558], ["C", "4i", 0.3487, 0, 0.3666], ["C", "4i", 0.4044, 0, 0.3065], ["O", "4i", 0.1039, 0, 0.1024], ["N", "4i", 0.2458, 0, 0.3478], ["N", "4i", 0.2656, 0, 0.0734], ["N", "4i", 0.3572, 0, 0.2292], ["H", "4i", 0.0576, 0, 0.8179], ["H", "4i", 0.0781, 0, 0.9647], ["H", "4i", 0.1131, 0, 0.2546], ["H", "4i", 0.2114, 0, 0.7567], ["H", "4i", 0.3413, 0, 0.1031], ["H", "4i", 0.3871, 0, 0.4301], ["H", "4i", 0.4093, 0, 0.9949], ["H", "4i", 0.4884, 0, 0.3219], ["Br", "4i", 0.0284, 0, 0.6208], ["Br", "4i", 0.3098, 0, 0.5729], ["Br", "4i", 0.4381, 0, 0.8291]], "relaxed_in": "r²SCAN+rVV10", "starting_structure": "a measured one from the Crystallography Open Database"}, "values": {"sites": {"Hg": {"Vzz_1e21_V_per_m2": -40.4, "asymmetry": 0.96, "Vzz_axis": "towards a neighbouring Br", "isotope": "201Hg", "quadrupole_coupling_size_MHz": 378, "highest_NQR_line_MHz": 216}, "C1": {"Vzz_1e21_V_per_m2": 3.43, "asymmetry": 0.08}, "C2": {"Vzz_1e21_V_per_m2": 2.92, "asymmetry": 0.43}, "C3": {"Vzz_1e21_V_per_m2": 3.1, "asymmetry": 0.57}, "C4": {"Vzz_1e21_V_per_m2": 3.36, "asymmetry": 0.74}, "C5": {"Vzz_1e21_V_per_m2": 2.25, "asymmetry": 0.29}, "C6": {"Vzz_1e21_V_per_m2": -3.12, "asymmetry": 0.27}, "C7": {"Vzz_1e21_V_per_m2": 2.85, "asymmetry": 0.47}, "C8": {"Vzz_1e21_V_per_m2": -3.62, "asymmetry": 0.49}, "C9": {"Vzz_1e21_V_per_m2": 1.93, "asymmetry": 0.07}, "C10": {"Vzz_1e21_V_per_m2": 3.38, "asymmetry": 0.61}, "C11": {"Vzz_1e21_V_per_m2": 3.5, "asymmetry": 0.48}, "O": {"Vzz_1e21_V_per_m2": -15.3, "asymmetry": 0.08, "isotope": "17O", "quadrupole_coupling_size_MHz": 9.49, "highest_NQR_line_MHz": 2.84}, "N1": {"Vzz_1e21_V_per_m2": -7.82, "asymmetry": 0.47, "isotope": "14N", "quadrupole_coupling_size_MHz": 3.86, "highest_NQR_line_MHz": 3.35}, "N2": {"Vzz_1e21_V_per_m2": -6.38, "asymmetry": 0.37, "isotope": "14N", "quadrupole_coupling_size_MHz": 3.15, "highest_NQR_line_MHz": 2.66}, "N3": {"Vzz_1e21_V_per_m2": -10.3, "asymmetry": 0.47, "isotope": "14N", "quadrupole_coupling_size_MHz": 5.08, "highest_NQR_line_MHz": 4.41}, "H1": {"Vzz_1e21_V_per_m2": 2.8, "asymmetry": 0.05, "isotope": "2H", "quadrupole_coupling_size_MHz": 0.194, "highest_NQR_line_MHz": 0.147}, "H2": {"Vzz_1e21_V_per_m2": 2.73, "asymmetry": 0.04, "isotope": "2H", "quadrupole_coupling_size_MHz": 0.189, "highest_NQR_line_MHz": 0.144}, "H3": {"Vzz_1e21_V_per_m2": 2.69, "asymmetry": 0.06, "isotope": "2H", "quadrupole_coupling_size_MHz": 0.186, "highest_NQR_line_MHz": 0.142}, "H4": {"Vzz_1e21_V_per_m2": 2.78, "asymmetry": 0.07, "isotope": "2H", "quadrupole_coupling_size_MHz": 0.192, "highest_NQR_line_MHz": 0.147}, "H5": {"Vzz_1e21_V_per_m2": 3.23, "asymmetry": 0.2, "isotope": "2H", "quadrupole_coupling_size_MHz": 0.223, "highest_NQR_line_MHz": 0.178}, "H6": {"Vzz_1e21_V_per_m2": 2.65, "asymmetry": 0.08, "isotope": "2H", "quadrupole_coupling_size_MHz": 0.183, "highest_NQR_line_MHz": 0.141}, "H7": {"Vzz_1e21_V_per_m2": 2.76, "asymmetry": 0.11, "isotope": "2H", "quadrupole_coupling_size_MHz": 0.191, "highest_NQR_line_MHz": 0.148}, "H8": {"Vzz_1e21_V_per_m2": 2.68, "asymmetry": 0.08, "isotope": "2H", "quadrupole_coupling_size_MHz": 0.185, "highest_NQR_line_MHz": 0.142}, "Br1": {"Vzz_1e21_V_per_m2": 46.2, "asymmetry": 0.04, "isotope": "79Br", "quadrupole_coupling_size_MHz": 345, "highest_NQR_line_MHz": 172}, "Br2": {"Vzz_1e21_V_per_m2": 39.2, "asymmetry": 0.29, "isotope": "79Br", "quadrupole_coupling_size_MHz": 293, "highest_NQR_line_MHz": 148}, "Br3": {"Vzz_1e21_V_per_m2": 73.1, "asymmetry": 0.03, "isotope": "79Br", "quadrupole_coupling_size_MHz": 545, "highest_NQR_line_MHz": 273}}}, "ground_state": {"method": "r²SCAN+rVV10", "program": "dft", "energy_above_hull_meV_per_atom": 271, "magnetic_order": "none"}, "notes_on_the_results": {"notes": ["Where the asymmetry is near 1, Vzz's sign and axis say little."]}, "run_times": {"this_property": ["r²SCAN+rVV10 single point with electric field gradients (54 atoms, 60 k-points): 56 s on 4 vCPUs (Intel Xeon)."]}}